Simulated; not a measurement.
{"formula": "NiPdGaAl", "space_group": "F-43m", "property": "Bader charges", "method": {"name": "r²SCAN, with Bader's analysis of the density", "program": "our DFT code", "known_error": "In our tests on over 100 crystals, our DFT code's and VASP's mean charges of an element differed by 0.01 e in the median, and by about 0.3 e at most, in perchlorates, where our DFT code's match a calculation with all the electrons."}, "notes": ["A Bader charge is not an oxidation state: in a salt it's usually smaller, and in an alloy it also counts how the atoms share the space.", "Our own script averages the atoms' charges, and gives any maximum of the density on a bond between two like atoms of a non-metal or metalloid to those atoms.", "Electrons between the atoms, as in an electride, count as an atom's unless the density has a maximum there."], "structure": {"cell": {"a": 5.947}, "sites": [["Ni", "4a", 0, 0, 0], ["Pd", "4b", 0.5, 0.5, 0.5], ["Ga", "4c", 0.25, 0.25, 0.25], ["Al", "4d", 0.75, 0.75, 0.75]], "relaxed_in": "r²SCAN", "starting_structure": "a calculated one from the Alexandria database"}, "values": {"mean_charges_e": {"Ni": -0.73, "Pd": -1.47, "Ga": 0.37, "Al": 1.83}, "mean_basin_volumes_Å3": {"Ni": 14.5, "Pd": 19.5, "Ga": 12.3, "Al": 6.4}}, "ground_state": {"method": "r²SCAN", "program": "our DFT code", "energy_above_hull_meV_per_atom": 93, "magnetic_order": "none"}, "run_times": {"this_property": ["Our DFT code, r²SCAN single point with Bader charges (4 atoms, 16×16×16 k-mesh): 19 s on 4 vCPUs (Intel Xeon)."]}}